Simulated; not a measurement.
{"formula": "SrCu2", "space_group": "I4_1/amd", "property": "relaxed structure and formation energy", "method": {"name": "r²SCAN", "program": "dft", "known_error": "On alloys and other crystals with few anions or none in our tests, it missed measured formation enthalpies by 0.05 eV per atom and volumes by 1.5% on average. Its competing phases and elements may have used any of our builds. Put on one zero, their energies agreed within 0.13 meV per atom in nine of ten, but about one magnetic run in fifty ended in another state."}, "notes": ["A learned potential took the relaxation's first steps, and DFT finished it. No distortion of lower symmetry was looked for, except any that an order of spins or orbitals brings, so the crystal may be unstable against one.", "The hull is built from a list of measured and predicted phases of these elements, in the same method. Most of those were relaxed by a learned potential and then loosely by DFT, which in a few left the potential's cell as it was.", "In our tests the cohesive energies of 22 transition metals missed by 0.4 eV per atom on average, and a compound carries its elements' errors in proportion.", "The states at the Fermi level are averaged over about 0.1 eV.", "The formation energy is relative to fcc Sr (ferromagnetic in r²SCAN, unlike the real metal; the moments lower that metal by about 8 meV per Sr atom) and fcc Cu."], "caution": "Some of these results are doubtful; see the notes after them.", "structure": {"origin_choice": 2, "cell": {"a": 4.249, "c": 14.618}, "sites": [["Sr", "4a", 0, 0.75, 0.125], ["Cu", "8e", 0, 0.25, 0.2917]], "relaxed_in": "r²SCAN", "before_relaxation": {"source": "a calculated one from the Alexandria database", "space_group": "I4_1/amd", "origin_choice": 2, "cell": {"a": 4.266, "c": 14.887}, "sites": [["Sr", "4a", 0, 0.75, 0.125], ["Cu", "8e", 0, 0.25, 0.2922]]}}, "values": {"formation_energy_eV_per_atom": -0.031, "energy_above_hull_meV_per_atom": 36, "cohesive_energy_eV_per_atom": 3.23, "band_gap_eV": 0.0, "states_at_fermi_level_per_eV_per_atom": 0.41, "unenhanced_sommerfeld_coefficient_mJ_per_K2_per_mol_of_atoms": 0.98, "density_g_per_cm3": 5.4, "volume_Å3_per_atom": 21.99, "magnetic_order": "none", "dimensions_of_bonding": 3, "is_polar": false, "nearest_neighbours_Å": {"Cu–Cu": 2.44, "Sr–Cu": 3.23}, "neighbours": {"Sr": "12 Cu (4 at 3.23 and 8 at 3.24 Å)", "Cu": "3 Cu (1 at 2.44 and 2 at 2.45 Å) and 6 Sr (2 at 3.23 and 4 at 3.24 Å)"}, "lowest_mixture_of_other_formulas": [{"formula": "SrCu3", "space_group": "R-3m", "share_of_atoms": 0.667, "formation_energy_eV_per_atom": -0.062, "structure_is_from": "OQMD"}, {"formula": "SrCu", "space_group": "P6_3/mmc", "share_of_atoms": 0.333, "formation_energy_eV_per_atom": -0.076, "structure_is_from": "the Materials Project"}], "energy_above_that_mixture_meV_per_atom": 36}, "notes_on_the_results": {"notes": ["Another structure of this formula, one from Alexandria in space group P6/mmm, lies 1 meV per atom below the crystal, which counts as a tie, and has nearly the same volume.", "No lower state came from starting with parallel spins."]}, "run_times": {"relaxation_and_ground_state": ["The learned potential PET-MAD, first guess at the structure, which DFT may not use (6 atoms): 11 s on 4 vCPUs (AMD EPYC).", "r²SCAN single point, 5 runs (6 atoms): from 7 s (64 k-points, spin-polarised) to 13 s (800 k-points) on 4 vCPUs (AMD EPYC), summing to 45 s.", "r²SCAN relaxation (6 atoms, 288 k-points, 6 steps): 14 s on 4 vCPUs (AMD EPYC).", "r²SCAN single point with band energies (6 atoms, 400 k-points, bands at 172 k-points): 21 s on 4 vCPUs (AMD EPYC).", "Together these used 6.1 vCPU-minutes."]}}